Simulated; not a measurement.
{"formula": "Cu3Zn2Si", "space_group": "P6_3/mmc", "property": "plasma frequency and Fermi velocity", "method": {"name": "r²SCAN", "program": "The DFT code and BoltzTraP2 26.3.1", "known_error": "In our tests on 28 metals, its plasma frequencies missed the measured ones by 13% in the median and were mostly too high, most of all in the magnets Fe and FeSn, at 1.7 and 2.6 times the measured."}, "notes": ["BoltzTraP2 interpolated the bands from 280 irreducible k-points. The sums over the Fermi surface are at 300 K, without spin–orbit coupling. The plasma frequency is Drude's, unscreened. All electrons are taken to have one mean free path λ, which isn't calculated. Correlations that make electrons heavier are left out."], "structure": {"cell": {"a": 4.874, "c": 7.466}, "sites": [["Cu", "6h", 0.1698, 0.3396, 0.25], ["Zn", "4f", "1/3", "2/3", 0.563], ["Si", "2a", 0, 0, 0]], "relaxed_in": "r²SCAN", "starting_structure": "a calculated one from the Alexandria database"}, "values": {"plasma_frequency_eV": 5.88, "rms_fermi_velocity_1e5_m_per_s": 8.82, "resistivity_times_mean_free_path_1e-16_ohm_m2": 13.2, "lowest_plasma_frequency_eV": 5.58, "highest_plasma_frequency_eV": 6.43, "resistivity_times_mean_free_path_along_best_axis_1e-16_ohm_m2": 10.5, "resistivity_times_mean_free_path_along_worst_axis_1e-16_ohm_m2": 15.1}, "ground_state": {"method": "r²SCAN", "program": "dft", "energy_above_hull_meV_per_atom": 77, "magnetic_order": "none"}, "notes_on_the_results": {"notes": ["The plasma frequency is 5.58 eV in the ab plane and 6.43 along c, with a root mean square of 5.88. On their own k-mesh, these sums have 0.22 states per eV and atom at the Fermi level.", "The resistivity times λ is 15.1 × 10⁻¹⁶ Ω m² in the ab plane and 10.5 along c, with a harmonic mean of 13.2."]}, "run_times": {"this_property": ["r²SCAN single point with band energies (12 atoms, 384 k-points, bands at 56 k-points): 18 s on 4 vCPUs (AMD EPYC).", "r²SCAN single point with band energies, 4 runs (12 atoms, 384 k-points): from 12 s (bands at 280 k-points) to 19 s (bands at 320 k-points) on 16 vCPUs (AMD EPYC), summing to 63 s.", "BoltzTraP2, band interpolation and Boltzmann transport, 3 runs (12 atoms): from 12 s (4 bands, 56 irreducible k-points) to 15 s (5 bands, 280 irreducible k-points) on 4 vCPUs, summing to 39 s.", "Together these used 21 vCPU-minutes."]}}